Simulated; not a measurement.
{"formula": "Nb2IrTe6", "space_group": "C2/m", "property": "electric field gradients and quadrupole couplings", "method": {"name": "r²SCAN+rVV10", "program": "dft", "known_error": "These runs use's own PAW data, which differ from the ground state's."}, "notes": ["The gradients are for atoms at rest. Vzz is the tensor's principal value of largest size. A coupling is the size of eQVzz/h, for the isotope's tabulated quadrupole moment Q (Stone, IAEA, INDC(NDS)-0833, 2021). A site's number counts its element's sites in the structure's order.", "Spin–orbit coupling is left out, which can move the gradients at and beside Ir and Te. In our tests it moved some heavy elements' by next to nothing, and Bi's in Bi₂Se₃ by over half."], "caution": "Some of these results are doubtful; see the notes after them.", "structure": {"cell": {"a": 15.017, "b": 3.637, "c": 9.049, "beta": 104.22}, "sites": [["Ir", "2a", 0, 0, 0], ["Nb", "4i", 0.3162, 0, 0.6212], ["Te", "4i", 0.128, 0, 0.5708], ["Te", "4i", 0.1795, 0, 0.1305], ["Te", "4i", 0.4947, 0, 0.2085]], "relaxed_in": "r²SCAN+rVV10", "starting_structure": "a calculated one from the Alexandria database"}, "values": {"sites": {"Ir": {"Vzz_1e21_V_per_m2": -12.3, "asymmetry": 0.49, "Vzz_axis": "at 67° to its shortest bond (to Te)", "isotope": "191Ir", "quadrupole_coupling_size_MHz": 244, "highest_NQR_line_MHz": 127}, "Nb": {"Vzz_1e21_V_per_m2": 6.09, "asymmetry": 0.61, "isotope": "93Nb", "quadrupole_coupling_size_MHz": 47.2, "highest_NQR_line_MHz": 7.62}, "Te1": {"Vzz_1e21_V_per_m2": -9.46, "asymmetry": 0.99}, "Te2": {"Vzz_1e21_V_per_m2": -19.9, "asymmetry": 0.52}, "Te3": {"Vzz_1e21_V_per_m2": -26.7, "asymmetry": 0.44}}}, "ground_state": {"method": "r²SCAN+rVV10", "program": "dft", "energy_above_hull_meV_per_atom": 88, "magnetic_order": "none"}, "notes_on_the_results": {"notes": ["By Löwdin's projections in the DFT code, Ir's d orbitals hold 8.13 electrons, and dxy + dx²−y² − (dxz + dyz)/2 − dz² is −0.02, with z along the axis of Vzz. These counts move charge from anions to cations, so they compare only between sites with like neighbours, and to about 0.03 electron. A positive imbalance makes Vzz more positive, but uneven p orbitals, which aren't counted, often outweigh it.", "The gradient at Ir is less sure than the known error says.", "At Nb, Te1, Te2 and Te3, a coarser mesh of k-points may change the gradient by up to a quarter, or by 0.04 × 10²¹ V/m² where it is small.", "Where the asymmetry is near 1, Vzz's sign and axis say little."]}, "run_times": {"this_property": ["r²SCAN+rVV10 single point with electric field gradients (9 atoms, 1,920 k-points): 49 s on 16 vCPUs (Intel Xeon).", "r²SCAN+rVV10 single point with electric field gradients on a coarser k-mesh as a check (9 atoms, 960 k-points): 2.3 min on 4 vCPUs (Intel Xeon).", "r²SCAN+rVV10 single point (9 atoms, 432 k-points): 14 s on 16 vCPUs (AMD EPYC).", "Together these used 26 vCPU-minutes."]}}